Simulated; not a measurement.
{"formula": "YSe", "space_group": "Fm-3m", "property": "Raman spectrum", "method": {"name": "harmonic modes at Γ, from force constants by perturbation theory in r²SCAN", "program": "The DFT code, with our own scripts for the modes and their symmetries", "known_error": "In our tests on 8 metals, half of 23 measured Raman lines were met within 2.1%, but three were 13 to 15% off."}, "notes": ["The k-points can move a metal's low modes far: in our tests a denser mesh raised one by half in one metal, and made a large imaginary one real in another."], "values": {"lines_allowed_by_symmetry": 0, "strongest_line_cm-1": null, "strongest_line_percent_of_area": null, "strongest_line_efficiency_1e-9_per_cm_per_sr": 0, "total_efficiency_1e-9_per_cm_per_sr": 0, "lines": [], "optical_modes_by_where_symmetry_allows_them": {"infrared": "T1u"}}, "structure": {"cell": {"a": 5.76}, "sites": [["Y", "4a", 0, 0, 0], ["Se", "4b", 0.5, 0.5, 0.5]], "relaxed_in": "r²SCAN", "starting_structure": "a measured one from the Crystallography Open Database"}, "ground_state": {"method": "r²SCAN", "program": "dft", "energy_above_hull_meV_per_atom": 0, "magnetic_order": "none"}, "notes_on_the_results": {"notes": ["There is no first-order Raman line. Weaker scattering by pairs of phonons isn't calculated.", "A separate calculation of its harmonic spectrum, by frozen waves, found no imaginary mode at its own wavevectors."]}, "run_times": {"this_property": ["r²SCAN DFPT Γ-point phonons with their ground state (2 atoms, 16×16×16 k-mesh): 23 s on 16 vCPUs (AMD EPYC)."]}}